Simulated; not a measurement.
{"formula": "Pd8Pt2Cu", "space_group": "C2/m", "property": "electric field gradients and quadrupole couplings", "method": {"name": "r²SCAN", "program": "our DFT code", "known_error": "These runs use our DFT code's usual PAW data, as the ground state did."}, "notes": ["The gradients are for atoms at rest. Vzz is the tensor's principal value of largest size. A coupling is the size of eQVzz/h, for the isotope's tabulated quadrupole moment Q (Stone, IAEA, INDC(NDS)-0833, 2021). A site's number counts its element's sites in the structure's order.", "Spin–orbit coupling is left out, which can move the gradients at and beside Pt. In our tests it moved some heavy elements' by next to nothing, and Bi's in Bi₂Se₃ by over half.", "We haven't compared a gradient at Pt with measurement, so the known error doesn't cover it.", "The gradients are those of the magnetic state, whose order, uneven filling of the orbitals or slight distortion can give a site a gradient or an asymmetry that the structure's symmetry forbids. Where it makes a site's atoms differ, the largest is given. An NQR line leaves out the hyperfine field of that order, which would split it."], "caution": "Some of these results are doubtful; see the notes after them.", "structure": {"cell": {"a": 14.025, "b": 3.895, "c": 6.133, "beta": 105.08}, "sites": [["Pd", "4i", 0.0894, 0, 0.4465], ["Pd", "4i", 0.18, 0, 0.9088], ["Pd", "4i", 0.3659, 0, 0.8236], ["Pd", "4i", 0.4559, 0, 0.2691], ["Pt", "4i", 0.2745, 0, 0.3664], ["Cu", "2a", 0, 0, 0]], "relaxed_in": "r²SCAN", "starting_structure": "a calculated one from the Alexandria database"}, "values": {"sites": {"Pd1": {"Vzz_1e21_V_per_m2": -1.88, "asymmetry": 0.08, "isotope": "105Pd", "quadrupole_coupling_size_MHz": 30.0, "highest_NQR_line_MHz": 8.99}, "Pd2": {"Vzz_1e21_V_per_m2": -1.39, "asymmetry": 0.11, "isotope": "105Pd", "quadrupole_coupling_size_MHz": 22.2, "highest_NQR_line_MHz": 6.66}, "Pd3": {"Vzz_1e21_V_per_m2": 1.09, "asymmetry": 0.91, "isotope": "105Pd", "quadrupole_coupling_size_MHz": 17.5, "highest_NQR_line_MHz": 4.68}, "Pd4": {"Vzz_1e21_V_per_m2": 1.7, "asymmetry": 0.51, "isotope": "105Pd", "quadrupole_coupling_size_MHz": 27.2, "highest_NQR_line_MHz": 7.8}, "Pt": {"Vzz_1e21_V_per_m2": -2.38, "asymmetry": 0.14, "Vzz_axis": "at 88° to its shortest bond (to Pt)"}, "Cu": {"Vzz_1e21_V_per_m2": 0.44, "asymmetry": 0.57, "isotope": "63Cu", "quadrupole_coupling_size_MHz": 2.32, "highest_NQR_line_MHz": 1.22}}}, "ground_state": {"method": "r²SCAN", "program": "our DFT code", "energy_above_hull_meV_per_atom": 16, "magnetic_order": "ferromagnetic", "kind_of_order_is_decided_in_this_method": false}, "notes_on_the_results": {"notes": ["By Löwdin's projections in our DFT code, Pt's d orbitals hold 8.96 electrons, and dxy + dx²−y² − (dxz + dyz)/2 − dz² is −0.05, with z along the axis of Vzz. These counts move charge from anions to cations, so they compare only between sites with like neighbours, and to about 0.03 electron. A positive imbalance makes Vzz more positive, but uneven p orbitals, which aren't counted, often outweigh it.", "The gradient at Pd1, Pd2, Pd3, Pd4 and Pt is what is left of large parts that cancel. In our repeats of gradients over 0.3 × 10²¹ V/m² that passed our other checks, our DFT code's and VASP's sizes differed by over a quarter at 3 of 36 sites of Pd.", "At Pd1, Pd2, Pd3, Pd4 and Cu, a coarser mesh of k-points may change the gradient by up to a quarter, or by 0.04 × 10²¹ V/m² where it is small.", "Where the asymmetry is near 1, Vzz's sign and axis say little.", "The remaining notes are on the crystal's structure and ground state.", "The magnetic order is undecided, since the lowest states are too close to rank with confidence. DFT often gives a metal weak moments that the real one lacks, so this one's may not be real.", "The moments vanish in a run with spin–orbit coupling, so the magnetic order that is given may exist only without it."]}, "run_times": {"this_property": ["Our DFT code, r²SCAN single point with electric field gradients (11 atoms, 1,280 k-points, spin-polarised): 7.6 min on 16 vCPUs (Intel Xeon).", "Our DFT code, r²SCAN single point with electric field gradients on a coarser k-mesh as a check (11 atoms, 600 k-points, spin-polarised): 57 s on 16 vCPUs (Intel Xeon).", "Our DFT code, r²SCAN single point (11 atoms, 600 k-points, spin-polarised): 67 s on 16 vCPUs (AMD EPYC).", "Together these used 2.6 vCPU-hours."]}}